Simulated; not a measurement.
{"title": "Ge₂H₆(g) → GeH₃* + GeH₃*, at the two atoms of one dimer (bare Si and bare As) on otherwise H-covered Si(001)-2×1", "sort": "dissociative adsorption", "process": "epitaxy on Si from the vapour, or its doping, pretreatment or contamination", "equation": "Ge₂H₆(g) → GeH₃* + GeH₃*", "surface": "H-covered Si(001)-2×1: rows of dimers, eight to a cell. Each dangling bond bears H, except at the reacting site. The site is the two atoms of one dimer (Si and As), which are bare. What it costs to uncover a site isn't counted. In the equation, * marks a group on the surface.", "molecules": ["digermane"], "series": [{"series": "dissociative adsorption, as the site's atoms change (reaction: Ge₂H₆(g) → GeH₃* + GeH₃*; crystal: Si; face: (001)-2×1; cover of the other sites: H; site: the two atoms of one dimer)", "what_changes": "the site's atoms", "here": "at the two atoms of one dimer (bare Si and bare As)"}, {"series": "dissociative adsorption, as the reaction changes (crystal: Si; face: (001)-2×1; cover of the other sites: H; at the two atoms of one dimer (bare Si and bare As))", "what_changes": "the reaction", "here": "Ge₂H₆(g) → GeH₃* + GeH₃*"}], "method": {"slab": "The slab has 7 atomic layers, and was built at the bulk's r²SCAN+rVV10 lattice constants. Its lowest two layers are held, as is the underside's ending of H. The top's reconstruction and cover were chosen, and weren't tested against others. For this record DFT relaxed all but the 64 held atoms of the slab's 158 (Si₁₁₁AsH₄₆), in a periodic cell of 15.37 by 15.37 Å at 90° (2.36 nm²) that is 27.5 Å high.", "dft": "Plane-wave PAW DFT in our DFT code, with a cutoff of 510 eV (around which the plane waves fade out), the single k-point (0.25, 0.25), Gaussian smearing of 0.02 eV and a dipole correction. Each gas is one molecule in a box, at the same cutoff. Structures were converged on r²SCAN+rVV10's own forces, to 0.03 eV/Å unless a doubt says otherwise, by our optimiser, in which a learned potential only chooses the next point. Each energy is then a single point with a search for lower electronic states, magnetic ones included. The values in HSE06-D3(BJ), rev-vdW-DF2 and RPBE are such single points on r²SCAN+rVV10's structures, and not those methods' own minima or saddles. RPBE has no dispersion term, so can put a state that dispersion binds, as it does a large adsorbed molecule, far too high.", "search": "Paths were searched with the potential PET-MAD (PET-MAD-S 1.6, learned from r²SCAN without spin), with D3(BJ) added. From 2 choices of reacting atoms it relaxed 100 poses with the bonds half made, tried to climb from 10 of them to saddles, and drove the bonds from 10 other starts, and found 10 paths, repeats included. The choices were of these sorts: GeH₃ goes to the Si atom and GeH₃ to the As atom; GeH₃ goes to the As atom and GeH₃ to the Si atom. 3 of the lowest paths were then tried in DFT. The record gives one that runs downhill from the gas if there is one, and otherwise the lowest, preferring those without side reactions. Each saddle has a negative curvature in DFT, and was followed down on both sides. A lower path, or another reaction altogether, may exist. Any barrier between the gas and the path's start wasn't searched for in DFT.", "clusters": "A value “on a cluster” is the slab's in HSE06-D3(BJ), plus the named method's less HSE06-D3(BJ)'s on H18AsGe2Si8, which is cut from each structure around the reacting atoms, with H on its 12 cut bonds. A gas is its own cluster. Those runs are our DFT code's, all-electron and scalar-relativistic, with the functionals in x2c-TZVPPall with added diffuse functions, and with no counterpoise correction. Whatever the cluster leaves out, such as most of a molecule's binding by dispersion, stays the hybrid's. As a test of the cut, the change from r²SCAN+rVV10 to HSE06-D3(BJ) in the barrier differs by 0.06 eV between cluster and slab, or 10% of that value.", "zero_point_terms": "They are harmonic, from the vibrations of 14 atoms at and around the reacting bonds, with all the others held. Each is for r²SCAN+rVV10's own states, and needn't suit a method whose value is between others.", "warnings": "The optimiser's points go through the program's interface for dynamics, which can warn of a trajectory's energy whenever the search jumps to an unrelated structure. A real change of electronic state at a given structure shows against its single point, and is then listed as a doubt."}, "known_errors": ["This sort of step missed our check against measurements. Against 3 measured activation energies of hydrides' and HCl's sticking on Si(001) and Ge(001), with zero-point terms added and the lowest of our mechanisms for each, r²SCAN+rVV10 was off by 0.33 eV on average (98% of their mean size), and too low in each. On the same structures the error was 0.26 eV (77%) in HSE06-D3(BJ), 0.21 eV (62%) in rev-vdW-DF2, 0.19 eV (57%) in RPBE. An apparent activation energy of sticking is only a rough measure of the saddle's energy from the gas.", "In 94 random steps of this kind, a second search with two to four times the tries found a path more than 0.1 eV lower, or one with no barrier, in 6, where barriers averaged 1.0 eV. Six slower ones hadn't ended, and neither search can find a mechanism that wasn't among its routes.", "On our structures, mostly of non-metals, VASP's single points repeated 133 of r²SCAN+rVV10's barriers to 0.008 eV on average (1% of their mean size), and 159 reaction energies to 0.012 eV (1%). A finer k-mesh moved such values by under 0.01 eV on average (under 1%), and by 0.17 eV at most.", "Energies are electronic ones, extrapolated to no smearing, with no zero-point, thermal or entropy terms and no spin–orbit coupling. They hold for this slab and coverage, and the slab's size wasn't varied for this case."], "reacting_bonds": {"site_and_mechanism": "GeH₃ goes to the Si atom and GeH₃ to the As atom", "bonds_to_form": ["Ge159–Si11", "Ge160–As12"], "bonds_to_break": ["Ge159–Ge160"]}, "outcome": "One saddle was found on the path.", "values": [{"quantity": "barrier", "definition": "The energy of the saddle less that of the adsorbed complex. The path itself starts 0.07 eV above the latter, and no barrier between those two was calculated.", "eV": {"r²SCAN+rVV10": 0.6, "HSE06-D3(BJ)": 0.7, "rev-vdW-DF2": 0.55, "RPBE": 0.5, "ωB97M-V on a cluster": 0.78}, "agreement": "The slab's 3 methods with dispersion span 0.15 eV, or 25% of r²SCAN+rVV10's value.", "zero_point_term_to_add_eV": {"r²SCAN+rVV10": -0.07}}, {"quantity": "saddle's energy from the gas", "definition": "The energy of the saddle less that of the reactants apart. It's negative where the saddle lies below the gas's level.", "eV": {"r²SCAN+rVV10": 0.19, "HSE06-D3(BJ)": 0.06, "rev-vdW-DF2": 0.14, "RPBE": 0.87, "ωB97M-V on a cluster": 0.21}, "agreement": "The slab's 3 methods with dispersion agree on the sign, and span 0.13 eV, or 68% of r²SCAN+rVV10's value. RPBE, without dispersion, has the same sign as r²SCAN+rVV10.", "zero_point_term_to_add_eV": {"r²SCAN+rVV10": -0.05}}, {"quantity": "reverse barrier", "definition": "The energy of the saddle less that of the path's end.", "eV": {"r²SCAN+rVV10": 0.72, "HSE06-D3(BJ)": 0.84, "rev-vdW-DF2": 0.67, "RPBE": 0.66, "ωB97M-V on a cluster": null}, "agreement": "The slab's 3 methods with dispersion span 0.17 eV, or 24% of r²SCAN+rVV10's value.", "zero_point_term_to_add_eV": {"r²SCAN+rVV10": -0.07}}, {"quantity": "largest rise", "definition": "Each method's own largest rise from one state to a later one, between the reactants and the products, among the states that it calculated. In r²SCAN+rVV10 it's from the adsorbed complex to the saddle.", "eV": {"r²SCAN+rVV10": 0.6, "HSE06-D3(BJ)": 0.7, "rev-vdW-DF2": 0.55, "RPBE": 0.87, "ωB97M-V on a cluster": 0.78}, "agreement": "The slab's 3 methods with dispersion span 0.15 eV, or 25% of r²SCAN+rVV10's value.", "zero_point_term_to_add_eV": {"r²SCAN+rVV10": -0.07}}, {"quantity": "adsorption energy", "definition": "The energy of the adsorbed complex less that of the reactants apart. It's negative where the gas binds, before it reacts. Only places near the reacting sites were searched.", "eV": {"r²SCAN+rVV10": -0.41, "HSE06-D3(BJ)": -0.64, "rev-vdW-DF2": -0.41, "RPBE": 0.37, "ωB97M-V on a cluster": -0.57}, "agreement": "The slab's 3 methods with dispersion agree on the sign, and span 0.23 eV, or 56% of r²SCAN+rVV10's value. RPBE, without dispersion, has the opposite sign to r²SCAN+rVV10.", "zero_point_term_to_add_eV": {"r²SCAN+rVV10": 0.02}}, {"quantity": "reaction energy", "definition": "The energy of the path's end less that of the reactants apart. It's negative where the step releases energy. The product is the minimum in which this path ends, and may not be the lowest.", "eV": {"r²SCAN+rVV10": -0.53, "HSE06-D3(BJ)": -0.78, "rev-vdW-DF2": -0.54, "RPBE": 0.21, "ωB97M-V on a cluster": null}, "agreement": "The slab's 3 methods with dispersion agree on the sign, and span 0.25 eV, or 47% of r²SCAN+rVV10's value. RPBE, without dispersion, has the opposite sign to r²SCAN+rVV10.", "zero_point_term_to_add_eV": {"r²SCAN+rVV10": 0.02}}], "rate_constants": {"about": "log₁₀ of rates in s⁻¹ over one saddle at one site, by harmonic transition-state theory. Each takes its method's energies, and r²SCAN+rVV10's quantum vibrations of the atoms that the zero-point terms cover, with those under 50 cm⁻¹ raised to that. The spread is that of the methods with dispersion. It isn't the whole error, since tunnelling, other paths, anharmonic motion and the other atoms' entropy are left out. None is given where a barrier is too low for the theory, or from a molecule that the method binds by under 3kT. They haven't been checked against measurements, and aren't rates of growth or etching.", "tables": [{"of": "From the gas over the saddle. It's for a free site and an ideal gas at 1 Torr, and holds while adsorbed molecules mostly desorb again. None is given where they would mostly fill the site.", "rates": [{"celsius": 400, "log10_per_second": {"r²SCAN+rVV10": 0.3, "HSE06-D3(BJ)": 1.3, "rev-vdW-DF2": 0.7, "RPBE": -4.8, "ωB97M-V on a cluster": 0.1}, "spread_in_decades": 1.2}, {"celsius": 600, "log10_per_second": {"r²SCAN+rVV10": 0.8, "HSE06-D3(BJ)": 1.5, "rev-vdW-DF2": 1.1, "RPBE": -3.2, "ωB97M-V on a cluster": 0.7}, "spread_in_decades": 0.8}, {"celsius": 800, "log10_per_second": {"r²SCAN+rVV10": 1.1, "HSE06-D3(BJ)": 1.7, "rev-vdW-DF2": 1.4, "RPBE": -2.1, "ωB97M-V on a cluster": 1.0}, "spread_in_decades": 0.7}, {"celsius": 1000, "log10_per_second": {"r²SCAN+rVV10": 1.4, "HSE06-D3(BJ)": 1.9, "rev-vdW-DF2": 1.6, "RPBE": -1.3, "ωB97M-V on a cluster": 1.3}, "spread_in_decades": 0.6}]}, {"of": "From the adsorbed complex over the saddle. The molecule can desorb instead, so this doesn't rank gases by how readily they react.", "rates": [{"celsius": 400, "log10_per_second": {"r²SCAN+rVV10": 8.4, "HSE06-D3(BJ)": 7.7, "rev-vdW-DF2": 8.8, "RPBE": null, "ωB97M-V on a cluster": 7.1}, "spread_in_decades": 1.7}, {"celsius": 600, "log10_per_second": {"r²SCAN+rVV10": 9.4, "HSE06-D3(BJ)": 8.8, "rev-vdW-DF2": 9.7, "RPBE": null, "ωB97M-V on a cluster": 8.3}, "spread_in_decades": 1.4}, {"celsius": 800, "log10_per_second": {"r²SCAN+rVV10": 10.0, "HSE06-D3(BJ)": 9.5, "rev-vdW-DF2": 10.3, "RPBE": null, "ωB97M-V on a cluster": 9.1}, "spread_in_decades": 1.2}, {"celsius": 1000, "log10_per_second": {"r²SCAN+rVV10": 10.4, "HSE06-D3(BJ)": 10.0, "rev-vdW-DF2": 10.6, "RPBE": null, "ωB97M-V on a cluster": 9.7}, "spread_in_decades": 0.9}]}, {"of": "Backwards from the path's end over the saddle.", "rates": [{"celsius": 400, "log10_per_second": {"r²SCAN+rVV10": 7.4, "HSE06-D3(BJ)": 6.4, "rev-vdW-DF2": 7.7, "RPBE": 7.8}, "spread_in_decades": 1.3}, {"celsius": 600, "log10_per_second": {"r²SCAN+rVV10": 8.5, "HSE06-D3(BJ)": 7.8, "rev-vdW-DF2": 8.8, "RPBE": 8.9}, "spread_in_decades": 1.0}, {"celsius": 800, "log10_per_second": {"r²SCAN+rVV10": 9.3, "HSE06-D3(BJ)": 8.7, "rev-vdW-DF2": 9.5, "RPBE": 9.5}, "spread_in_decades": 0.8}, {"celsius": 1000, "log10_per_second": {"r²SCAN+rVV10": 9.8, "HSE06-D3(BJ)": 9.3, "rev-vdW-DF2": 9.9, "RPBE": 10.0}, "spread_in_decades": 0.6}]}]}, "notes": ["Where two minima follow each other on the path, the saddle between them wasn't located. They can differ in conformation or in bonding.", "HSE06-D3(BJ)'s values, and those on a cluster that build on them, are less sure, since the program warned of the path's end (gap may close).", "ωB97M-V on a cluster gave no energy for the path's end. A closed shell or a doublet on the cluster can't stand for the slab's spin."], "states": {"about": "All of these are r²SCAN+rVV10's, unless a key names another method. An atom's number is its place in the cell, and a bonded neighbour is any atom within about 1.3 times the sum of the covalent radii, which at a saddle can be a mere contact. Energies count from the surface before the step, with any arriving gas far away. An imaginary wavenumber is from DFT's curvature along a direction that the optimiser's model gave, so its size is a lower limit. Stiff vibrations are the harmonic ones above 1300 cm⁻¹, of the atoms around the reacting bonds alone. Bader's charges are left out where their basins were doubtful, and on a slab with covalent bonds between like atoms, where their signs can mislead. Löwdin's are on another scale, and are too positive by the electrons that their orbitals miss, as their mean shows. Atoms' moments are Hirshfeld's. A slab's gap and edges are those of the whole thin slab at its k-points, surface states and underside included, so they aren't the material's own. Those points omit Γ, so they can overstate even the slab's gap, and serve only to compare states. Where a molecule has no bound empty level, its LUMO is a state of its box. The dipole is the whole cell's, and is positive where its positive end is on top.", "in_order": [{"state": "the surface before the step", "is": "a minimum", "bonded_neighbours_Å": {"Si11": "Si23 2.35, Si27 2.35, As12 2.45", "As12": "Si24 2.42, Si28 2.42, Si11 2.45"}, "loewdin_charges_e": {"Si11": 0.1, "As12": -0.12, "mean of all atoms": 0.04}, "moments_muB": {"cell": 1.0, "Si11": 0.59}, "gap_eV": {"r²SCAN+rVV10": 1.23, "HSE06-D3(BJ)": 1.54}, "band_edges_from_the_vacuum_eV": {"r²SCAN+rVV10": {"highest_filled": -5.07, "lowest_empty": -3.83}, "HSE06-D3(BJ)": {"highest_filled": -5.24, "lowest_empty": -3.69}}, "dipole_e_Å": 0.14}, {"state": "the arriving gas", "is": "a molecule of Ge₂H₆", "lengths_Å": {"Ge159–Ge160": 2.4}, "stiff_vibrations_per_cm": [2136, 2141, 2145, 2146, 2155, 2156], "bonded_neighbours_Å": {"Ge159": "H166 1.52, H165 1.52, H164 1.52, Ge160 2.40", "Ge160": "H162 1.52, H163 1.52, H161 1.52, Ge159 2.40"}, "loewdin_charges_e": {"Ge159": 0.28, "Ge160": 0.28, "mean of all atoms": 0.04}, "homo_lumo_gap_eV": {"r²SCAN+rVV10": 6.99, "HSE06-D3(BJ)": 7.16}}, {"state": "the adsorbed complex", "is": "a minimum off the path, the lowest that was found with the gas whole, which may lie at another site", "energy_eV": -0.41, "lengths_Å": {"Ge159–Ge160": 2.41, "Ge159–Si11": 3.75, "Ge160–Si11": 3.83}, "stiff_vibrations_per_cm": [2104, 2112, 2121, 2129, 2136, 2143], "bonded_neighbours_Å": {"Si11": "Si27 2.35, Si23 2.35, As12 2.44", "Ge159": "H165 1.53, H166 1.53, H164 1.53, Ge160 2.41", "Ge160": "H163 1.52, H162 1.53, H161 1.53, Ge159 2.41"}, "loewdin_charges_e": {"Si11": 0.1, "Ge159": 0.25, "Ge160": 0.25, "mean of all atoms": 0.04}, "moments_muB": {"cell": 1.0, "Si11": 0.54}, "gap_eV": {"r²SCAN+rVV10": 1.19, "HSE06-D3(BJ)": 1.51}, "dipole_e_Å": 0.18}, {"state": "the path's start", "is": "a minimum", "energy_eV": -0.34, "lengths_Å": {"Ge159–Si11": 4.17, "Ge160–As12": 4.3, "Ge159–Ge160": 2.4}}, {"state": "intermediate 1", "is": "a minimum", "energy_eV": -0.33, "lengths_Å": {"Ge159–Si11": 4.04, "Ge160–As12": 4.26, "Ge159–Ge160": 2.4}}, {"state": "the saddle", "is": "a saddle", "energy_eV": 0.19, "lengths_Å": {"Ge159–Si11": 2.54, "Ge160–As12": 3.76, "Ge159–Ge160": 2.57}, "angles_deg": {"Ge160–Ge159–Si11": 87, "Ge159–Ge160–As12": 86}, "imaginary_wavenumber_per_cm": 66, "stiff_vibrations_per_cm": [1669, 2050, 2082, 2083, 2124, 2142], "bonded_neighbours_Å": {"Si11": "Si27 2.35, Si23 2.36, As12 2.47, Ge159 2.54", "As12": "Si24 2.42, Si28 2.42, Si11 2.47", "Ge159": "H166 1.53, H165 1.54, H164 1.60, Si11 2.54, Ge160 2.57", "Ge160": "H163 1.53, H162 1.53, H161 1.53, Ge159 2.57"}, "loewdin_charges_e": {"Si11": 0.15, "As12": -0.14, "Ge159": 0.18, "Ge160": 0.3, "mean of all atoms": 0.04}, "moments_muB": {"cell": 1.0, "Ge160": 0.28, "Si11": 0.2, "H164": 0.11}, "gap_eV": {"r²SCAN+rVV10": 0.79, "HSE06-D3(BJ)": 1.12}, "dipole_e_Å": 0.19}, {"state": "the path's end", "is": "a minimum", "energy_eV": -0.53, "lengths_Å": {"Ge159–Si11": 2.37, "Ge160–As12": 2.42, "Ge159–Ge160": 4.1}, "stiff_vibrations_per_cm": [2114, 2126, 2135, 2142, 2165, 2170], "bonded_neighbours_Å": {"Si11": "Si23 2.34, Si27 2.35, Ge159 2.37, As12 2.46", "As12": "Ge160 2.42, Si24 2.42, Si28 2.44, Si11 2.46", "Ge159": "H165 1.53, H164 1.53, H166 1.53, Si11 2.37", "Ge160": "H163 1.52, H161 1.52, H162 1.52, As12 2.42"}, "loewdin_charges_e": {"Si11": 0.12, "As12": 0.01, "Ge159": 0.24, "Ge160": 0.35, "mean of all atoms": 0.04}, "moments_muB": {"cell": 1.0}, "gap_eV": {"r²SCAN+rVV10": 0.14, "HSE06-D3(BJ)": 0.29}, "dipole_e_Å": 0.5}]}, "structures": {"about": "Positions in Å of the reacting groups and the atoms that hold them, with the vacuum along +z. The slab is periodic in its plane, so two bonded atoms may be printed a cell apart. The minima and saddles are r²SCAN+rVV10's.", "the path's start": "Si11 8.51 7.68 14.89; As12 10.93 7.68 15.19; Si23 7.80 5.75 13.76; Si24 11.40 5.80 13.75; Si27 7.81 9.62 13.77; Si28 11.40 9.57 13.75; Ge159 6.14 9.47 17.82; Ge160 8.38 8.87 18.44; H161 8.62 9.30 19.89; H162 8.60 7.36 18.34; H163 9.41 9.57 17.56; H164 5.91 9.36 16.31; H165 5.15 8.54 18.52; H166 5.84 10.91 18.25", "the saddle": "Si11 8.49 7.70 14.90; As12 10.94 7.69 15.19; Si23 7.82 5.76 13.74; Si24 11.40 5.81 13.75; Si27 7.81 9.62 13.73; Si28 11.39 9.57 13.75; Ge159 6.88 7.58 16.87; Ge160 8.94 7.02 18.31; H161 8.38 6.65 19.69; H162 9.70 5.84 17.72; H163 9.85 8.24 18.41; H164 6.03 7.91 15.56; H165 6.15 6.29 17.27; H166 6.44 8.77 17.74", "the path's end": "Si11 8.33 7.68 14.94; As12 10.79 7.67 14.88; Si23 7.80 5.74 13.75; Si24 11.41 5.66 13.69; Si27 7.81 9.63 13.74; Si28 11.43 9.72 13.71; Ge159 7.58 7.79 17.19; Ge160 11.67 7.55 17.12; H161 10.82 6.56 17.91; H162 13.10 7.05 17.00; H163 11.60 8.93 17.74; H164 6.16 8.35 17.20; H165 7.58 6.42 17.86; H166 8.47 8.73 18.00"}, "run_times": ["relaxations with the learned potential PET-MAD and D3(BJ) (158 atoms): 39 s on 8 vCPUs (AMD EPYC).", "search for the step's paths with the learned potential PET-MAD and D3(BJ) (166 atoms): 4,979 s on 16 vCPUs (AMD EPYC).", "r²SCAN+rVV10 relaxation in our DFT code, with the learned potential PET-MAD choosing the steps, 4 runs (158 to 166 atoms): 418 to 683 s each on 16 vCPUs (AMD EPYC).", "r²SCAN+rVV10 single point in our DFT code, with a search for lower electronic states, 8 runs (158 to 166 atoms): 205 to 402 s each on 16 vCPUs (AMD EPYC, Intel Xeon).", "r²SCAN+rVV10 relaxation of a molecule in our DFT code, with the learned potential PET-MAD choosing the steps (8 atoms): 21 s on 8 vCPUs (AMD EPYC).", "r²SCAN+rVV10 single point of a molecule in our DFT code, with a search for lower electronic states (8 atoms): 20 s on 8 vCPUs (AMD EPYC).", "r²SCAN+rVV10 search for saddles and their ends in our DFT code, with the learned potential PET-MAD choosing the steps (166 atoms): 9,166 s on 16 vCPUs (AMD EPYC).", "rev-vdW-DF2 single point of a molecule in our DFT code, with a search for lower electronic states (8 atoms): 14 s on 8 vCPUs (AMD EPYC).", "RPBE single point of a molecule in our DFT code, with a search for lower electronic states (8 atoms): 6 s on 8 vCPUs (AMD EPYC).", "HSE06-D3(BJ) single point of a molecule in our DFT code, with a search for lower electronic states (8 atoms): 18 s on 8 vCPUs (AMD EPYC).", "rev-vdW-DF2 single point in our DFT code, with a search for lower electronic states (158 atoms): 167 s on 16 vCPUs (AMD EPYC).", "RPBE single point in our DFT code, with a search for lower electronic states (158 atoms): 132 s on 16 vCPUs (AMD EPYC).", "HSE06-D3(BJ) single point in our DFT code, with a search for lower electronic states (158 atoms): 25 s on one H200.", "rev-vdW-DF2 single points on 3 structures in our DFT code, with a search for lower electronic states (166 atoms): 1,122 s on 16 vCPUs (Intel Xeon).", "RPBE single points on 3 structures in our DFT code, with a search for lower electronic states (166 atoms): 469 s on 16 vCPUs (AMD EPYC).", "HSE06-D3(BJ) single points on 3 structures in our DFT code, with a search for lower electronic states (166 atoms): 80 s on one H200.", "r²SCAN+rVV10 force constants by finite differences in our DFT code, 4 runs (158 to 166 atoms): 1,217 to 3,150 s each on 16 vCPUs (AMD EPYC).", "r²SCAN+rVV10 force constants by finite differences in our DFT code (8 atoms): 106 s on 8 vCPUs (AMD EPYC).", "single points of a molecule or a capped cluster in HSE06-D3(BJ), ωB97M-V, r²SCAN+rVV10, in a triple-zeta basis, in our DFT code, 4 runs (8 to 29 atoms): 7 to 109 s each on 8 vCPUs (AMD EPYC)."]}